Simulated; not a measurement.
{"film": "amorphous SiOₓ with x = 1.75", "gas": "NH₃", "bond": "Si–Si", "reaction": "Si–Si + NH₃ → Si–NH₂ + H–Si", "method": "Plane-wave PAW DFT in VASP 6.6.1, at Γ, in fixed periodic cells with one molecule and no spin. The learned potential PET-MAD, with D3(BJ), proposed paths from each bond's roomiest sides, chose the bonds that DFT repeats, and chose the optimiser's steps. r²SCAN+rVV10 converged every minimum and saddle on its own forces at 400 eV, and relaxed down both sides of each saddle. Vibrations, and the energies that an outcome or a doubt quotes, are also at those settings. The other energies are single points at those structures, at 600 eV and with harder PAW datasets for most non-metals, in r²SCAN+rVV10, r²SCAN, rev-vdW-DF2 and PBE0-D3(BJ), of which the last three may prefer other structures. The top and the products were also tried as a triplet and with opposed spins, in r²SCAN+rVV10.", "cells": "The film is modelled by 5 periodic cells, with no surface, which were chosen from 12 for a low energy and a wide gap. Each was built from chosen groups, with no dangling bond, by Wooten, Winer and Weaire's bond switching on our own rough springs, at a chosen 2.2 g/cm³, so its chemistry is assumed, and a deposited film has more defects. The learned potential PET-MAD-S 1.6 then relaxed each, with or without a brief anneal, and kept whichever of 30 or more local disturbances lowered it, and r²SCAN+rVV10 relaxed it to zero stress. This record uses 3 of them, with their atoms relaxed again in VASP.", "atoms_in_a_cell": {"Si": 40, "O": 70}, "check_against_measurements": "These reactions missed our check against the literature, which is thin, and covers only H₂O and H₂ at Si–O, Ge–O, Si–Si and Si–N. With zero-point energies, r²SCAN+rVV10's lowest energies of reaction were 0.5 to 1.6 eV under four measured enthalpies, in silica, a sodium silicate and amorphous silicon, with one sign right. That mean error of 1.1 eV, or 530% of their size, misses both our first mark of 35% and the looser 0.3 eV that replaced it. Looking afterwards, we found each measured value between our lowest and typical ones, so these quickly made cells' most strained bonds are probably weaker than those that such measurements see. Only two of three measured orders were right, as H₂ came out harder to free from silicon than from its nitride. Two barriers met their mark of 25% on average, which says little: H₂'s release from silicon was 36% too high, and SiO₂'s typical barrier for H₂O matched a value that a model only extrapolates from the growth of cracks.", "known_errors": "In 14 such reactions of small molecules, all four functionals put the top too low against CCSD(T), by 0.16 to 0.23 eV on average (12 to 18%). So their agreement doesn't bound the error, and a rate may be 10³ to 10⁴ times too high at 25 °C, though tunnelling would raise the true one. Their energies of reaction were 0.03 to 0.05 eV off (4 to 8%). At 26 bonds in films, none of them a sulphide or selenide, our second DFT code agreed in r²SCAN+rVV10 to about 0.01 eV (1 to 2%). So did a 2×2×2 mesh, but for In₂O₃ and silicon's Si–Si, where it was 0.05 to 0.08 eV higher (3 to 13%). The search can miss the molecule's lowest pose near a bond, which leaves a barrier too low. The rest is by the learned potential. In a cell twice as wide, tops moved by 0.05 eV on average (3%) and products by 0.08 eV (13%), mostly down. The choice of random bonds leaves a typical value unsure by about 0.2 eV (11% of a top, and 27% of an energy of reaction), and a lowest value depends on these cells' few most strained bonds. In eight cases of silicon's compounds with no metal, a search with twice the effort moved no lowest or median top or energy of reaction by over 0.07 eV (7% of their mean size).", "definitions": "The molecule H–Y splits across one of the film's bonds M–X, to give M–Y and X–H. Here M is Si, X is Si, and Y is the molecule's N. Energies over the free gas include the strain of making room in a cell of fixed volume, which a surface would spare, and which can outweigh the bonds' own energies in a dense film or for a large molecule. The molecule reacts alone, inside the film. A second molecule, a surface, a charge or a radical can lower the barrier greatly. Other reactions, as where H goes to an atom that isn't bonded to M, weren't searched, and may be easier or end lower. These products too may lie lower once they have moved further apart. The top is the path's highest saddle, and the barrier counts from the lowest minimum found before it, which is usually the intact molecule near the bond or bound to M. Its way through the film to that minimum isn't included, and may be the slower step. The potential also proposed other forms of the molecule and of the products near the path's two ends, and the ways between those and the path weren't followed. The energy of reaction is that of the products' lowest form found. Where the film relaxed lower once the gas was taken away, energies count from that. Rates are for one bond, by harmonic transition-state theory, with no tunnelling or back reaction. Only the molecule, M, X and X's own H vibrate, none more softly than 60 cm⁻¹. A prefactor goes with the barrier as given, and so holds the zero-point term. The rate at 1 bar is the rate once there times the chance that a molecule is there, in equilibrium with an ideal gas, and free energies have each gas at 1 bar. The film needn't last at these temperatures.", "search": "The cells have 60 such bonds, counting each from both ends. The potential searched 24 at random, and 24 more whose tops or products were their cell's lowest in a quicker look at the rest. At the random ones it found products that didn't last at 19, a saddle at 4 and no path at 1. Those counts aren't DFT's. At each bond with a barrier the potential then tried eight more poses of the intact molecule, and any in which the film had moved far or settled was passed over. DFT relaxed the lowest if it looked likely to add at least 0.08 eV and a tenth to the barrier, beyond any lasting change of the film at the path's start. ", "summary_eV": {"the lowest top over the free gas": {"r²SCAN+rVV10": 1.32, "r²SCAN": 1.58, "rev-vdW-DF2": 1.29, "PBE0-D3(BJ)": 1.41}, "the barrier at the bond with the lowest top": {"r²SCAN+rVV10": 2.01, "r²SCAN": 2.02, "rev-vdW-DF2": 1.9, "PBE0-D3(BJ)": 2.06}, "the lowest energy of reaction": {"r²SCAN+rVV10": -0.93, "r²SCAN": -0.71, "rev-vdW-DF2": -0.69, "PBE0-D3(BJ)": -0.83}, "a typical top over the free gas": {"r²SCAN+rVV10": 2.81, "r²SCAN": 3.09, "rev-vdW-DF2": 2.82, "PBE0-D3(BJ)": 2.96, "note": "It's over 3 bonds. The potential found a path of this reaction's own at only 4 of 24 random bonds. "}, "a typical barrier": {"r²SCAN+rVV10": 2.93, "r²SCAN": 2.93, "rev-vdW-DF2": 2.88, "PBE0-D3(BJ)": 3.03, "note": "It's over 3 bonds. The potential found a path of this reaction's own at only 4 of 24 random bonds. "}, "a typical energy of reaction": {"r²SCAN+rVV10": 0.19, "r²SCAN": 0.44, "rev-vdW-DF2": 0.39, "PBE0-D3(BJ)": 0.27, "note": "It's over 3 bonds. The potential found a path of this reaction's own at only 4 of 24 random bonds."}}, "methods_agree_on": {"the sign of the lowest energy of reaction": true, "the sign of a typical energy of reaction": true, "the order of the bonds' tops": true, "the order of their energies of reaction": false}, "bonds": [{"cell": 1, "atoms_M_and_X": [18, 23], "chosen_for": "being typical", "outcome": "The path has one saddle. The barrier counts from another minimum of the molecule's, which lies 0.27 eV under the path's start. The molecule rests on another atom than M, and the barrier includes its move from there, where it may split more easily.", "over_the_free_gas_and_the_bare_film_eV": {"before the top": {"r²SCAN+rVV10": -0.17, "r²SCAN": 0.11, "rev-vdW-DF2": -0.15, "PBE0-D3(BJ)": -0.1}, "top": {"r²SCAN+rVV10": 2.8, "r²SCAN": 3.1, "rev-vdW-DF2": 2.77, "PBE0-D3(BJ)": 2.94}, "products": {"r²SCAN+rVV10": 0.11, "r²SCAN": 0.38, "rev-vdW-DF2": 0.24, "PBE0-D3(BJ)": 0.21}}, "barrier_eV": {"r²SCAN+rVV10": 2.97, "r²SCAN": 2.99, "rev-vdW-DF2": 2.92, "PBE0-D3(BJ)": 3.04}, "r²SCAN+rVV10": {"zero-point_energies_to_add_eV": {"before the top": 0.17, "top": 0.06, "products": 0.08}, "top's_imaginary_wavenumber_with_the_rest_of_the_film_held_per_cm": 389, "bare_film": {"M's_neighbours_Å": "O 1.61, O 1.62, O 1.62, Si 2.32", "X's_neighbours_Å": "O 1.64, O 1.65, Si 2.32, Si 2.32", "angles_at_X_from_M_degrees": [106, 106, 117], "distances_Å": {"M–X": 2.32}, "Bader_charges": {"M": 2.26, "X": 1.89}, "gap_at_Γ_eV": {"r²SCAN+rVV10": 5.02, "PBE0-D3(BJ)": 6.75}}, "before the top": {"distances_Å": {"M–X": 2.33, "M–Y": 4.06, "Y–H": 1.03, "X–H": 3.82}, "Bader_charges": {"M": 2.36, "X": 1.8, "Y": -1.41, "H": 0.5}, "Y's_neighbours_Å": "H 1.02, H 1.03, H 1.03, Si 1.91", "other_bonds_changed": {"made": {"Si–N(Y)": 1}}, "gap_at_Γ_eV": {"r²SCAN+rVV10": 5.04, "PBE0-D3(BJ)": 6.76}}, "top": {"distances_Å": {"M–X": 3.42, "M–Y": 1.77, "Y–H": 1.11, "X–H": 1.85}, "Bader_charges": {"M": 3.23, "X": 1.57, "Y": -1.53, "H": 0.35}, "gap_at_Γ_eV": {"r²SCAN+rVV10": 2.71, "PBE0-D3(BJ)": 4.25}}, "products": {"distances_Å": {"M–X": 3.04, "M–Y": 1.74, "Y–H": 2.33, "X–H": 1.5}, "Bader_charges": {"M": 3.23, "X": 2.66, "Y": -1.71, "H": -0.68}, "Y's_neighbours_Å": "H 1.02, H 1.02, Si 1.74, Si 2.04", "other_bonds_changed": {"made": {"Si(X)–N(Y)": 1}}, "gap_at_Γ_eV": {"r²SCAN+rVV10": 5.36, "PBE0-D3(BJ)": 7.11}}, "atoms_about_M_at_the_top_Å": "Si(M) 0.00 0.00 0.00; O 1.07 0.99 0.61; O -1.53 0.47 0.07; O 0.21 -1.46 0.68; N(Y) 0.61 -0.41 -1.61; H(H) 0.83 0.66 -1.84; H 1.41 -1.05 -1.60; H -0.07 -0.66 -2.34; Si -0.37 -2.87 0.09; O -0.20 -3.00 -1.53; Si(X) -0.04 2.00 -2.77; O -0.90 0.73 -3.55; O 3.03 -1.85 -2.10; O 2.89 0.67 -3.10; O -0.98 3.35 -3.07; Si 2.08 2.04 -3.70; Si -2.33 3.84 -2.31; Si -1.90 0.84 -4.82", "rates": {"25 °C": {"log10_prefactor_per_s": 14.2, "log10_rate_once_there_per_s": -36.0, "log10_rate_at_1_bar_per_s": -43.5, "its_range_over_the_methods": [-48.6, -43.0], "free_energy_of_reaction_eV": 0.66}, "400 °C": {"log10_prefactor_per_s": 13.3, "log10_rate_once_there_per_s": -8.9, "log10_rate_at_1_bar_per_s": -16.9, "its_range_over_the_methods": [-19.1, -16.7], "free_energy_of_reaction_eV": 1.32}, "900 °C": {"log10_prefactor_per_s": 13.0, "log10_rate_once_there_per_s": 0.3, "log10_rate_at_1_bar_per_s": -7.7, "its_range_over_the_methods": [-9.0, -7.6], "free_energy_of_reaction_eV": 2.16}}}}, {"cell": 2, "atoms_M_and_X": [10, 22], "chosen_for": "being typical", "outcome": "The path has one saddle. The products' lowest form is 0.70 eV under the path's own end.", "over_the_free_gas_and_the_bare_film_eV": {"before the top": {"r²SCAN+rVV10": -0.58, "r²SCAN": -0.33, "rev-vdW-DF2": -0.5, "PBE0-D3(BJ)": -0.54}, "top": {"r²SCAN+rVV10": 2.36, "r²SCAN": 2.6, "rev-vdW-DF2": 2.4, "PBE0-D3(BJ)": 2.5}, "products": {"r²SCAN+rVV10": 0.03, "r²SCAN": 0.26, "rev-vdW-DF2": 0.35, "PBE0-D3(BJ)": 0.06}}, "barrier_eV": {"r²SCAN+rVV10": 2.94, "r²SCAN": 2.93, "rev-vdW-DF2": 2.89, "PBE0-D3(BJ)": 3.03}, "r²SCAN+rVV10": {"zero-point_energies_to_add_eV": {"before the top": 0.08, "top": -0.03, "products": 0.12}, "top's_imaginary_wavenumber_with_the_rest_of_the_film_held_per_cm": 1252, "bare_film": {"M's_neighbours_Å": "O 1.63, O 1.64, O 1.64, Si 2.35", "X's_neighbours_Å": "O 1.62, O 1.63, O 1.63, Si 2.35", "angles_at_X_from_M_degrees": [102, 103, 132], "distances_Å": {"M–X": 2.35}, "Bader_charges": {"M": 2.55, "X": 2.36}, "gap_at_Γ_eV": {"r²SCAN+rVV10": 4.66, "PBE0-D3(BJ)": 6.37}}, "before the top": {"distances_Å": {"M–X": 2.33, "M–Y": 3.34, "Y–H": 1.02, "X–H": 3.09}, "Bader_charges": {"M": 2.42, "X": 2.48, "Y": -1.21, "H": 0.4}, "Y's_neighbours_Å": "H 1.02, H 1.02, H 1.02", "gap_at_Γ_eV": {"r²SCAN+rVV10": 4.62, "PBE0-D3(BJ)": 6.35}}, "top": {"distances_Å": {"M–X": 2.71, "M–Y": 1.88, "Y–H": 1.42, "X–H": 1.71}, "Bader_charges": {"M": 3.12, "X": 2.67, "Y": -1.46, "H": -0.31}, "other_bonds_changed": {"made": {"Si(M)–H(H)": 1}}, "gap_at_Γ_eV": {"r²SCAN+rVV10": 4.32, "PBE0-D3(BJ)": 6.0}}, "products": {"distances_Å": {"M–X": 3.4, "M–Y": 1.76, "Y–H": 3.48, "X–H": 1.48}, "Bader_charges": {"M": 3.22, "X": 3.15, "Y": -1.67, "H": -0.68}, "Y's_neighbours_Å": "H 1.03, H 1.03, Si 1.76, Si 2.01", "other_bonds_changed": {"made": {"Si(X)–N(Y)": 1}}, "gap_at_Γ_eV": {"r²SCAN+rVV10": 4.69, "PBE0-D3(BJ)": 6.43}}, "atoms_about_M_at_the_top_Å": "Si(M) 0.00 0.00 0.00; O 0.39 -0.43 1.54; O 0.92 0.35 -1.32; O -0.37 1.61 0.38; H(H) -1.23 -0.92 -0.84; N(Y) -0.07 -1.74 -0.72; H 0.52 -1.92 -1.53; H -0.21 -2.59 -0.21; Si(X) -2.69 -0.25 -0.25; Si 0.41 0.91 -2.74; O -1.22 0.92 -2.79; O -2.82 -1.45 0.87; O -0.70 -2.77 1.83; O -3.26 1.17 0.24; O -3.67 -0.67 -1.47", "rates": {"25 °C": {"log10_prefactor_per_s": 14.0, "log10_rate_once_there_per_s": -35.7, "log10_rate_at_1_bar_per_s": -35.8, "its_range_over_the_methods": [-38.5, -35.2], "free_energy_of_reaction_eV": 0.63}, "400 °C": {"log10_prefactor_per_s": 12.7, "log10_rate_once_there_per_s": -9.3, "log10_rate_at_1_bar_per_s": -12.5, "its_range_over_the_methods": [-14.4, -12.5], "free_energy_of_reaction_eV": 1.32}, "900 °C": {"log10_prefactor_per_s": 12.4, "log10_rate_once_there_per_s": -0.3, "log10_rate_at_1_bar_per_s": -4.9, "its_range_over_the_methods": [-6.0, -4.9], "free_energy_of_reaction_eV": 2.2}}}}, {"cell": 2, "atoms_M_and_X": [18, 5], "chosen_for": "low products", "outcome": "The path has one saddle. The barrier counts from another minimum of the molecule's, which lies 0.55 eV under the path's start. That minimum was found close by in another search, which may not be among these runs.", "over_the_free_gas_and_the_bare_film_eV": {"before the top": {"r²SCAN+rVV10": -0.65, "r²SCAN": -0.42, "rev-vdW-DF2": -0.57, "PBE0-D3(BJ)": -0.63}, "top": {"r²SCAN+rVV10": 2.16, "r²SCAN": 2.43, "rev-vdW-DF2": 2.27, "PBE0-D3(BJ)": 2.34}, "products": {"r²SCAN+rVV10": -0.93, "r²SCAN": -0.71, "rev-vdW-DF2": -0.69, "PBE0-D3(BJ)": -0.83}}, "barrier_eV": {"r²SCAN+rVV10": 2.81, "r²SCAN": 2.85, "rev-vdW-DF2": 2.84, "PBE0-D3(BJ)": 2.97}, "r²SCAN+rVV10": {"zero-point_energies_to_add_eV": {"before the top": 0.14, "top": -0.01, "products": 0.06}, "top's_imaginary_wavenumber_with_the_rest_of_the_film_held_per_cm": 1162, "bare_film": {"M's_neighbours_Å": "O 1.62, O 1.62, O 1.64, Si 2.30", "X's_neighbours_Å": "O 1.62, O 1.63, O 1.64, Si 2.30", "angles_at_X_from_M_degrees": [110, 110, 111], "distances_Å": {"M–X": 2.3}, "Bader_charges": {"M": 2.63, "X": 2.29}, "gap_at_Γ_eV": {"r²SCAN+rVV10": 4.66, "PBE0-D3(BJ)": 6.37}}, "before the top": {"distances_Å": {"M–X": 2.37, "M–Y": 2.0, "Y–H": 1.02, "X–H": 4.85}, "Bader_charges": {"M": 2.96, "X": 2.0, "Y": -1.32, "H": 0.48}, "Y's_neighbours_Å": "H 1.02, H 1.02, H 1.02, Si 2.00", "gap_at_Γ_eV": {"r²SCAN+rVV10": 4.11, "PBE0-D3(BJ)": 5.83}}, "top": {"distances_Å": {"M–X": 2.56, "M–Y": 1.79, "Y–H": 1.51, "X–H": 1.79}, "Bader_charges": {"M": 3.12, "X": 2.62, "Y": -1.45, "H": -0.32}, "other_bonds_changed": {"made": {"Si(M)–H(H)": 1}}, "gap_at_Γ_eV": {"r²SCAN+rVV10": 4.61, "PBE0-D3(BJ)": 6.31}}, "products": {"distances_Å": {"M–X": 3.49, "M–Y": 1.67, "Y–H": 4.06, "X–H": 1.43}, "Bader_charges": {"M": 3.24, "X": 3.12, "Y": -1.7, "H": -0.66}, "Y's_neighbours_Å": "H 1.01, H 1.01, Si 1.67", "gap_at_Γ_eV": {"r²SCAN+rVV10": 4.57, "PBE0-D3(BJ)": 6.33}}, "atoms_about_M_at_the_top_Å": "Si(M) 0.00 0.00 0.00; H(H) 1.40 0.75 0.41; O -1.62 0.03 0.29; O -0.18 0.97 -1.39; O 0.16 -1.18 1.22; N(Y) 1.67 -0.44 -0.48; H 2.20 -1.14 0.03; H 2.17 -0.12 -1.29; Si(X) 0.65 2.16 1.22; O -0.07 2.09 2.67; O -0.05 3.38 0.41; O 2.17 2.08 -2.03; O 2.23 2.48 1.49; O 2.56 -2.02 1.91; Si 3.23 1.67 2.52; Si -0.56 4.81 0.99", "rates": {"25 °C": {"log10_prefactor_per_s": 15.2, "log10_rate_once_there_per_s": -32.2, "log10_rate_at_1_bar_per_s": -32.3, "its_range_over_the_methods": [-36.0, -32.3], "free_energy_of_reaction_eV": -0.41}, "400 °C": {"log10_prefactor_per_s": 13.8, "log10_rate_once_there_per_s": -7.2, "log10_rate_at_1_bar_per_s": -11.3, "its_range_over_the_methods": [-13.4, -11.3], "free_energy_of_reaction_eV": 0.2}, "900 °C": {"log10_prefactor_per_s": 13.5, "log10_rate_once_there_per_s": 1.4, "log10_rate_at_1_bar_per_s": -4.3, "its_range_over_the_methods": [-5.4, -4.3], "free_energy_of_reaction_eV": 0.97}}}}, {"cell": 2, "atoms_M_and_X": [19, 24], "chosen_for": "a low top", "outcome": "The path has one saddle.", "over_the_free_gas_and_the_bare_film_eV": {"before the top": {"r²SCAN+rVV10": -0.46, "r²SCAN": -0.21, "rev-vdW-DF2": -0.32, "PBE0-D3(BJ)": -0.45}, "top": {"r²SCAN+rVV10": 2.08, "r²SCAN": 2.32, "rev-vdW-DF2": 2.23, "PBE0-D3(BJ)": 2.19}, "products": {"r²SCAN+rVV10": -0.27, "r²SCAN": -0.03, "rev-vdW-DF2": 0.1, "PBE0-D3(BJ)": -0.25}}, "barrier_eV": {"r²SCAN+rVV10": 2.54, "r²SCAN": 2.53, "rev-vdW-DF2": 2.55, "PBE0-D3(BJ)": 2.64}, "r²SCAN+rVV10": {"zero-point_energies_to_add_eV": {"before the top": 0.13, "top": -0.05, "products": 0.09}, "top's_imaginary_wavenumber_with_the_rest_of_the_film_held_per_cm": 1151, "bare_film": {"M's_neighbours_Å": "O 1.64, O 1.65, Si 2.33, Si 2.37", "X's_neighbours_Å": "O 1.62, O 1.63, O 1.63, Si 2.37", "angles_at_X_from_M_degrees": [103, 112, 117], "distances_Å": {"M–X": 2.37}, "Bader_charges": {"M": 1.88, "X": 2.36}, "gap_at_Γ_eV": {"r²SCAN+rVV10": 4.66, "PBE0-D3(BJ)": 6.37}}, "before the top": {"distances_Å": {"M–X": 2.35, "M–Y": 2.16, "Y–H": 1.02, "X–H": 3.19}, "Bader_charges": {"M": 2.3, "X": 2.21, "Y": -1.27, "H": 0.45}, "Y's_neighbours_Å": "H 1.02, H 1.02, H 1.02, Si 2.16", "gap_at_Γ_eV": {"r²SCAN+rVV10": 4.95, "PBE0-D3(BJ)": 6.68}}, "top": {"distances_Å": {"M–X": 2.67, "M–Y": 1.89, "Y–H": 1.47, "X–H": 1.68}, "Bader_charges": {"M": 2.58, "X": 2.86, "Y": -1.46, "H": -0.51}, "other_bonds_changed": {"made": {"Si(M)–H(H)": 1}}, "gap_at_Γ_eV": {"r²SCAN+rVV10": 4.24, "PBE0-D3(BJ)": 5.95}}, "products": {"distances_Å": {"M–X": 2.98, "M–Y": 1.78, "Y–H": 2.35, "X–H": 1.49}, "Bader_charges": {"M": 2.27, "X": 3.15, "Y": -1.66, "H": -0.69}, "Y's_neighbours_Å": "H 1.02, H 1.02, Si 1.78, Si 2.04", "other_bonds_changed": {"made": {"Si(X)–N(Y)": 1}}, "gap_at_Γ_eV": {"r²SCAN+rVV10": 5.6, "PBE0-D3(BJ)": 7.36}}, "atoms_about_M_at_the_top_Å": "Si(M) 0.00 0.00 0.00; O -0.05 -1.00 -1.30; H(H) -0.04 -0.94 1.37; O -1.41 0.88 -0.38; N(Y) 1.27 -1.18 0.76; Si 1.48 1.65 0.57; H 1.51 -2.06 0.31; H 2.00 -0.87 1.40; Si(X) -1.57 -0.73 2.04; O 2.47 1.51 -0.69; O -2.57 -1.63 1.15; O 2.23 1.31 2.01; O -2.32 0.53 2.72; O -0.97 -1.54 3.28; O 2.48 -3.32 2.27", "rates": {"25 °C": {"log10_prefactor_per_s": 15.6, "log10_rate_once_there_per_s": -27.3, "log10_rate_at_1_bar_per_s": -29.3, "its_range_over_the_methods": [-33.4, -29.3], "free_energy_of_reaction_eV": 0.29}, "400 °C": {"log10_prefactor_per_s": 14.1, "log10_rate_once_there_per_s": -4.9, "log10_rate_at_1_bar_per_s": -10.2, "its_range_over_the_methods": [-12.0, -10.2], "free_energy_of_reaction_eV": 0.96}, "900 °C": {"log10_prefactor_per_s": 13.7, "log10_rate_once_there_per_s": 2.8, "log10_rate_at_1_bar_per_s": -3.4, "its_range_over_the_methods": [-4.5, -3.4], "free_energy_of_reaction_eV": 1.81}}}}, {"cell": 2, "atoms_M_and_X": [28, 38], "chosen_for": "being typical", "outcome": "The path has one saddle. The barrier counts from another minimum of the molecule's, which lies 0.28 eV under the path's start. The molecule rests on another atom than M, and the barrier includes its move from there, where it may split more easily. The products' lowest form is 0.39 eV under the path's own end.", "over_the_free_gas_and_the_bare_film_eV": {"before the top": {"r²SCAN+rVV10": 0.4, "r²SCAN": 0.68, "rev-vdW-DF2": 0.48, "PBE0-D3(BJ)": 0.43}, "top": {"r²SCAN+rVV10": 3.28, "r²SCAN": 3.56, "rev-vdW-DF2": 3.3, "PBE0-D3(BJ)": 3.44}, "products": {"r²SCAN+rVV10": 0.42, "r²SCAN": 0.69, "rev-vdW-DF2": 0.59, "PBE0-D3(BJ)": 0.55}}, "barrier_eV": {"r²SCAN+rVV10": 2.88, "r²SCAN": 2.88, "rev-vdW-DF2": 2.82, "PBE0-D3(BJ)": 3.01}, "r²SCAN+rVV10": {"zero-point_energies_to_add_eV": {"before the top": 0.17, "top": 0.01, "products": 0.07}, "top's_imaginary_wavenumber_with_the_rest_of_the_film_held_per_cm": 1374, "bare_film": {"M's_neighbours_Å": "O 1.63, O 1.63, O 1.64, Si 2.31", "X's_neighbours_Å": "O 1.62, O 1.63, O 1.64, Si 2.31", "angles_at_X_from_M_degrees": [104, 112, 113], "distances_Å": {"M–X": 2.31}, "Bader_charges": {"M": 2.48, "X": 2.61}, "gap_at_Γ_eV": {"r²SCAN+rVV10": 4.66, "PBE0-D3(BJ)": 6.37}}, "before the top": {"distances_Å": {"M–X": 2.29, "M–Y": 3.06, "Y–H": 1.02, "X–H": 6.12}, "Bader_charges": {"M": 2.29, "X": 2.61, "Y": -1.31, "H": 0.44}, "Y's_neighbours_Å": "H 1.02, H 1.02, H 1.02, Si 2.17", "other_bonds_changed": {"made": {"Si–N(Y)": 1}}, "gap_at_Γ_eV": {"r²SCAN+rVV10": 4.71, "PBE0-D3(BJ)": 6.42}}, "top": {"distances_Å": {"M–X": 2.51, "M–Y": 1.76, "Y–H": 1.51, "X–H": 2.07}, "Bader_charges": {"M": 2.96, "X": 2.44, "Y": -1.42, "H": -0.03}, "other_bonds_changed": {"made": {"Si(M)–H(H)": 1}}, "gap_at_Γ_eV": {"r²SCAN+rVV10": 3.63, "PBE0-D3(BJ)": 5.29}}, "products": {"distances_Å": {"M–X": 3.93, "M–Y": 1.69, "Y–H": 6.78, "X–H": 1.45}, "Bader_charges": {"M": 3.23, "X": 3.13, "Y": -1.65, "H": -0.66}, "Y's_neighbours_Å": "H 1.01, H 1.01, Si 1.69", "gap_at_Γ_eV": {"r²SCAN+rVV10": 4.65, "PBE0-D3(BJ)": 6.37}}, "atoms_about_M_at_the_top_Å": "Si(M) 0.00 0.00 0.00; O 1.12 0.84 -0.86; H(H) -1.26 -0.56 0.89; O -1.04 -0.19 -1.35; O 0.86 0.04 1.53; N(Y) -0.37 -1.67 0.39; H -1.01 -2.25 -0.15; H 0.09 -2.21 1.12; Si(X) -1.75 1.45 1.07; Si 2.42 1.64 -0.34; Si -0.89 -1.30 -2.52; Si 0.54 -0.49 3.03; O -1.89 2.50 -0.17; O -1.10 2.17 2.37; O -0.92 -1.23 3.14; O -3.25 0.92 1.48; Si -2.25 -2.03 2.63; O -3.88 -1.14 -0.07; Si -3.74 -0.63 1.47; O -1.78 -3.39 1.88; O -2.08 -3.80 -0.68", "rates": {"25 °C": {"log10_prefactor_per_s": 15.4, "log10_rate_once_there_per_s": -33.2, "log10_rate_at_1_bar_per_s": -50.7, "its_range_over_the_methods": [-55.4, -50.7], "free_energy_of_reaction_eV": 0.96}, "400 °C": {"log10_prefactor_per_s": 14.1, "log10_rate_once_there_per_s": -7.5, "log10_rate_at_1_bar_per_s": -20.0, "its_range_over_the_methods": [-22.1, -20.0], "free_energy_of_reaction_eV": 1.6}, "900 °C": {"log10_prefactor_per_s": 13.7, "log10_rate_once_there_per_s": 1.3, "log10_rate_at_1_bar_per_s": -9.3, "its_range_over_the_methods": [-10.5, -9.3], "free_energy_of_reaction_eV": 2.41}}}}, {"cell": 3, "atoms_M_and_X": [3, 20], "chosen_for": "a low top", "outcome": "The path has one saddle.", "over_the_free_gas_and_the_bare_film_eV": {"before the top": {"r²SCAN+rVV10": -0.69, "r²SCAN": -0.44, "rev-vdW-DF2": -0.61, "PBE0-D3(BJ)": -0.64}, "top": {"r²SCAN+rVV10": 1.32, "r²SCAN": 1.58, "rev-vdW-DF2": 1.29, "PBE0-D3(BJ)": 1.41}, "products": {"r²SCAN+rVV10": -0.71, "r²SCAN": -0.49, "rev-vdW-DF2": -0.49, "PBE0-D3(BJ)": -0.6}}, "barrier_eV": {"r²SCAN+rVV10": 2.01, "r²SCAN": 2.02, "rev-vdW-DF2": 1.9, "PBE0-D3(BJ)": 2.06}, "r²SCAN+rVV10": {"zero-point_energies_to_add_eV": {"before the top": 0.11, "top": 0.03, "products": 0.04}, "top's_imaginary_wavenumber_with_the_rest_of_the_film_held_per_cm": 342, "bare_film": {"M's_neighbours_Å": "O 1.62, O 1.63, O 1.65, Si 2.37", "X's_neighbours_Å": "O 1.63, O 1.64, O 1.65, Si 2.37", "angles_at_X_from_M_degrees": [107, 110, 112], "distances_Å": {"M–X": 2.37}, "Bader_charges": {"M": 2.45, "X": 2.54}, "gap_at_Γ_eV": {"r²SCAN+rVV10": 4.81, "PBE0-D3(BJ)": 6.54}}, "before the top": {"distances_Å": {"M–X": 2.36, "M–Y": 2.45, "Y–H": 1.02, "X–H": 3.64}, "Bader_charges": {"M": 2.5, "X": 2.38, "Y": -1.25, "H": 0.43}, "Y's_neighbours_Å": "H 1.02, H 1.02, H 1.02", "gap_at_Γ_eV": {"r²SCAN+rVV10": 4.84, "PBE0-D3(BJ)": 6.58}}, "top": {"distances_Å": {"M–X": 3.27, "M–Y": 1.84, "Y–H": 1.1, "X–H": 2.14}, "Bader_charges": {"M": 3.21, "X": 1.95, "Y": -1.5, "H": 0.41}, "gap_at_Γ_eV": {"r²SCAN+rVV10": 3.16, "PBE0-D3(BJ)": 4.73}}, "products": {"distances_Å": {"M–X": 3.64, "M–Y": 1.71, "Y–H": 2.5, "X–H": 1.44}, "Bader_charges": {"M": 3.23, "X": 3.13, "Y": -1.64, "H": -0.67}, "Y's_neighbours_Å": "H 1.02, H 1.02, Si 1.71", "gap_at_Γ_eV": {"r²SCAN+rVV10": 4.95, "PBE0-D3(BJ)": 6.69}}, "atoms_about_M_at_the_top_Å": "Si(M) 0.00 0.00 0.00; O 0.01 1.58 -0.27; O 0.65 -0.38 1.43; O 0.76 -0.57 -1.32; N(Y) -1.47 -1.10 -0.10; H(H) -2.03 -0.54 0.66; H -1.26 -2.09 0.08; H -2.03 -1.03 -0.96; Si(X) -2.61 1.39 1.40; O -2.44 3.02 1.04; O -4.15 1.01 0.77; O -2.79 1.34 3.08; Si -2.44 0.00 3.95; O -4.55 -1.47 -0.33", "rates": {"25 °C": {"log10_prefactor_per_s": 13.8, "log10_rate_once_there_per_s": -20.2, "log10_rate_at_1_bar_per_s": -20.2, "its_range_over_the_methods": [-22.0, -18.4], "free_energy_of_reaction_eV": -0.22}, "400 °C": {"log10_prefactor_per_s": 13.0, "log10_rate_once_there_per_s": -2.0, "log10_rate_at_1_bar_per_s": -5.1, "its_range_over_the_methods": [-7.0, -4.9], "free_energy_of_reaction_eV": 0.37}, "900 °C": {"log10_prefactor_per_s": 12.8, "log10_rate_once_there_per_s": 4.1, "log10_rate_at_1_bar_per_s": -0.6, "its_range_over_the_methods": [-1.7, -0.5], "free_energy_of_reaction_eV": 1.11}}}}], "run_times": ["r²SCAN+rVV10 relaxation of the film alone, in VASP, 3 runs (110 atoms): 232 to 290 s each on 16 vCPUs (AMD EPYC, Intel Xeon).", "a search for the reaction's paths with the learned potential PET-MAD and D3(BJ), 3 runs (114 atoms): 6,573 to 9,811 s each on 8 vCPUs (AMD EPYC).", "r²SCAN+rVV10 search for the saddle and its two sides, in VASP, with the learned potential PET-MAD choosing the steps, 6 runs (114 atoms): 1,889 to 3,027 s each on 16 vCPUs (AMD EPYC, Intel Xeon).", "r²SCAN+rVV10 relaxation of the products, in VASP, with the learned potential PET-MAD choosing the steps, 6 runs (114 atoms): 233 to 379 s each on 16 vCPUs (AMD EPYC, Intel Xeon).", "r²SCAN+rVV10 relaxation of the film once the gas is taken out, in VASP, with the learned potential PET-MAD choosing the steps, 6 runs (110 atoms): 270 to 578 s each on 16 vCPUs (AMD EPYC).", "a search for the molecule's other poses with the learned potential PET-MAD and D3(BJ), 6 runs (114 atoms): 96 to 143 s each on 4 vCPUs (AMD EPYC).", "single points in r²SCAN+rVV10, then rev-vdW-DF2, then r²SCAN, then PBE0-D3(BJ), in VASP, 22 runs (4 to 114 atoms): 165 to 1,783 s each on 16 vCPUs (AMD EPYC, Intel Xeon).", "r²SCAN+rVV10 vibrations of the reacting atoms, by finite differences, in VASP, 24 runs (110 to 114 atoms): 544 to 2,881 s each on 16 vCPUs (AMD EPYC, Intel Xeon).", "r²SCAN+rVV10 single points with no spin, opposed spins and as a triplet, in VASP, 12 runs (114 atoms): 375 to 891 s each on 16 vCPUs (AMD EPYC, Intel Xeon).", "r²SCAN+rVV10 relaxation and vibrations of the free gas, in VASP (4 atoms): 650 s on 16 vCPUs (Intel Xeon)."]}